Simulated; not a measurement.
{"material": "amorphous Al₀.₉Sc₀.₁O₁.₅ on 4H-SiC", "family": "amorphous insulators on GaN and silicon carbide", "design": {"channel": "4H-SiC", "host": "Al", "guest": "Sc", "share": 0.1, "nitrogen": 0}, "what": "one cell of amorphous Al₀.₉Sc₀.₁O₁.₅", "formula": "Al45Sc5O75", "method": "Quenched from the melt with the learned potential PET-MAD, which also gave the vibrations, and relaxed with its cell in r²SCAN (our DFT code). The gap with vibrations is from one snapshot, so its difference from the gap at rest is noisy. A gap is at Γ. It passes over one filled level for every 20 anions, and up to as many empty ones that are spread over fewer than ten atoms. Our DFT code is version 0.2.0, and VASP is version 6.6.1, in our patched build r10. PET-MAD gives forces in two ways, as the gradient of its energy and by a quicker direct prediction, which needn't agree with it. This cell was quenched with the gradient, and the glasses in the method's own check against measurements with the direct forces. The optical permittivity is from r²SCAN in VASP.", "check_against_measurements": {"summary": "Barriers for holes were compared with 18 photoemission values from three groups, mostly of simple oxides on GaN. A change of insulator within one group's values was 0.63 eV off, against 1.03 eV for predicting no change, but among the metal oxides alone it was hardly better than predicting no change. Barriers for electrons failed the same check (1.6 eV off, no better than no change), and oxynitrides, the interface's own dipole and the other properties are unchecked.", "properties": {"barrier for holes": {"bar": "missed, with an error in a change of 0.63 eV, where 0.5 was allowed and predicting no change gives 1.03", "least_change_taken_as_resolved": "0.65 eV"}}, "failed": {"barrier for electrons": "an error in a change of 1.63 eV, against a bar of 0.50 and 1.60 for predicting no change"}}, "known_limit": "Against 12 measured cases on GaN and SiC, ten of this method's conduction edges were within about 0.8 eV, as often high as low. MgO's was about 3 eV too low, and that of an oxide of Al and Ti 1.5 eV too high. So a change in the barrier for electrons between insulators was no better than predicting none.", "caveats": ["By our own rule, a cell is partly crystallised if its cations' strongest Bragg peak is over half a perfect crystal's. Glassy ones have 0.15 to 0.4 of it, and some lie between.", "The hybrid's gaps of these glasses can miss those of real films by about 2 eV either way. Silica's is 9.9 eV against a measured 8.9 (Afanas'ev and Stesmans, 2000), and MgO's barriers on GaN are 2.3 eV for holes and 0.1 for electrons, against a measured 1.2 and 2.8 (Supardan and colleagues, 2019)."], "quench_ps": 13.8, "partly_crystallised": false, "density_g_cm3": 3.042, "optical_permittivity_zz": 2.811, "gap_ev": {"r2scan": 4.427, "hse06": 5.579, "dielectric_dependent_pbe0": 7.389, "dielectric_dependent_pbe0_with_vibrations": 7.128}, "cations": {"Al": {"anions_around": 4.511, "median_bond_angstrom": 1.806}, "Sc": {"anions_around": 6.0, "median_bond_angstrom": 2.119}}, "largest_force_left_ev_angstrom": 0.031, "structure_from_learned_potential": {"lattice_angstrom": [[11.335, 0.0, 0.0], [0.0, 11.335, 0.0], [0.0, 0.0, 11.335]], "sites_fractional": [["O", 0.7932, 0.4729, 0.5026], ["O", 0.2308, 0.4524, 0.9403], ["Sc", 0.8424, 0.1161, 0.933], ["O", 0.9893, 0.299, 0.1225], ["Al", 0.8958, 0.3786, 0.6072], ["O", 0.1807, 0.4622, 0.383], ["O", 0.8305, 0.1244, 0.1017], ["Al", 0.8892, 0.3743, 0.0337], ["Al", 0.8036, 0.6922, 0.1958], ["O", 0.9483, 0.6614, 0.1466], ["O", 0.8358, 0.4519, 0.739], ["O", 0.5639, 0.0472, 0.6661], ["Al", 0.07, 0.3916, 0.2919], ["Al", 0.1319, 0.3733, 0.0345], ["O", 0.754, 0.792, 0.5304], ["Al", 0.7267, 0.3783, 0.8289], ["O", 0.1933, 0.2262, 0.006], ["Sc", 0.767, 0.9216, 0.3971], ["O", 0.7232, 0.6776, 0.0619], ["Al", 0.9112, 0.7845, 0.5392], ["O", 0.8925, 0.6658, 0.8942], ["O", 0.9514, 0.6919, 0.4037], ["O", 0.6634, 0.8102, 0.8593], ["Al", 0.0257, 0.7378, 0.2688], ["O", 0.4038, 0.2597, 0.6526], ["O", 0.8795, 0.2466, 0.5204], ["Al", 0.4485, 0.5624, 0.6684], ["O", 0.4286, 0.9723, 0.2848], ["O", 0.2438, 0.9871, 0.8952], ["O", 0.6354, 0.2969, 0.5157], ["O", 0.504, 0.7314, 0.2533], ["Al", 0.4503, 0.7447, 0.1026], ["Al", 0.2219, 0.5261, 0.8077], ["O", 0.5298, 0.703, 0.68], ["O", 0.6856, 0.0743, 0.4555], ["O", 0.4226, 0.8747, 0.8425], ["Al", 0.3235, 0.2036, 0.1038], ["Al", 0.4739, 0.3719, 0.23], ["O", 0.0174, 0.4537, 0.5391], ["O", 0.1836, 0.2409, 0.539], ["Al", 0.7738, 0.4312, 0.2753], ["O", 0.2438, 0.7722, 0.6961], ["Al", 0.7456, 0.2173, 0.4417], ["Sc", 0.3981, 0.5097, 0.9983], ["O", 0.6462, 0.4812, 0.9056], ["O", 0.1334, 0.7055, 0.9964], ["Al", 0.7829, 0.7587, 0.9456], ["O", 0.5436, 0.5083, 0.1372], ["Al", 0.9199, 0.196, 0.2215], ["O", 0.3747, 0.5644, 0.8056], ["Al", 0.1803, 0.5014, 0.5321], ["O", 0.4052, 0.4935, 0.3064], ["Al", 0.6096, 0.7406, 0.5435], ["Al", 0.8331, 0.9737, 0.1616], ["O", 0.8159, 0.1004, 0.7453], ["O", 0.5333, 0.9019, 0.0555], ["O", 0.5572, 0.4606, 0.6333], ["O", 0.7759, 0.438, 0.1147], ["O", 0.9669, 0.0444, 0.2366], ["O", 0.0348, 0.244, 0.3358], ["O", 0.6595, 0.0727, 0.9078], ["Al", 0.3767, 0.9507, 0.9847], ["Al", 0.1523, 0.2992, 0.682], ["O", 0.7931, 0.2659, 0.2985], ["O", 0.1074, 0.8609, 0.2035], ["O", 0.3262, 0.8424, 0.0864], ["Al", 0.3322, 0.089, 0.3377], ["Al", 0.6656, 0.5306, 0.0476], ["O", 0.0247, 0.0876, 0.5887], ["O", 0.013, 0.1019, 0.8652], ["O", 0.3928, 0.3479, 0.0924], ["Al", 0.1674, 0.124, 0.8896], ["Sc", 0.1123, 0.9523, 0.5357], ["O", 0.9326, 0.9173, 0.4523], ["Al", 0.923, 0.5788, 0.7658], ["Al", 0.2843, 0.7142, 0.5498], ["Al", 0.5543, 0.5792, 0.296], ["O", 0.1641, 0.6619, 0.2557], ["O", 0.9229, 0.6534, 0.6326], ["O", 0.1407, 0.6547, 0.5403], ["O", 0.5533, 0.8728, 0.4688], ["Sc", 0.5376, 0.056, 0.1787], ["O", 0.4966, 0.6741, 0.9696], ["O", 0.3425, 0.5726, 0.5579], ["Al", 0.0083, 0.6253, 0.005], ["Al", 0.9611, 0.1365, 0.7191], ["O", 0.237, 0.1124, 0.2057], ["Al", 0.6353, 0.4605, 0.4902], ["Al", 0.5429, 0.3048, 0.6416], ["O", 0.1854, 0.025, 0.3919], ["O", 0.4426, 0.2073, 0.2546], ["O", 0.2173, 0.1893, 0.7611], ["Al", 0.2075, 0.7468, 0.1229], ["O", 0.9983, 0.2901, 0.704], ["O", 0.7258, 0.593, 0.2802], ["O", 0.6131, 0.4185, 0.3287], ["O", 0.0022, 0.4687, 0.982], ["O", 0.8224, 0.2944, 0.9205], ["O", 0.324, 0.8033, 0.4387], ["O", 0.4144, 0.0922, 0.0408], ["O", 0.0212, 0.845, 0.6456], ["Al", 0.0369, 0.2054, 0.4851], ["Al", 0.1196, 0.0101, 0.2498], ["Al", 0.517, 0.7492, 0.8337], ["O", 0.8432, 0.8337, 0.2437], ["Al", 0.5445, 0.0309, 0.5172], ["O", 0.642, 0.2697, 0.757], ["O", 0.1705, 0.4265, 0.1747], ["O", 0.4041, 0.0972, 0.4803], ["O", 0.5801, 0.6125, 0.4575], ["O", 0.9308, 0.4659, 0.311], ["O", 0.262, 0.9987, 0.6403], ["O", 0.6937, 0.9957, 0.2345], ["Al", 0.6625, 0.113, 0.7571], ["Al", 0.3098, 0.1485, 0.6083], ["O", 0.2045, 0.4406, 0.6787], ["O", 0.8014, 0.906, 0.01], ["Al", 0.4455, 0.8369, 0.3567], ["Al", 0.648, 0.9319, 0.9588], ["Al", 0.9245, 0.5457, 0.4492], ["Al", 0.0894, 0.7122, 0.676], ["Al", 0.26, 0.5356, 0.2557], ["Al", 0.2894, 0.9087, 0.7627], ["O", 0.0822, 0.5999, 0.7855], ["O", 0.3307, 0.6223, 0.1213]]}, "structure_after_r2scan": {"lattice_angstrom": [[10.983, -0.097, 0.016], [-0.097, 11.393, -0.23], [0.016, -0.23, 11.515]], "sites_fractional": [["O", 0.7931, 0.465, 0.5053], ["O", 0.246, 0.4595, 0.9253], ["Sc", 0.8499, 0.1038, 0.923], ["O", 0.9851, 0.2991, 0.1388], ["Al", 0.9011, 0.37, 0.6063], ["O", 0.1668, 0.4706, 0.377], ["O", 0.8651, 0.1029, 0.0933], ["Al", 0.894, 0.3642, 0.0396], ["Al", 0.8043, 0.6835, 0.2036], ["O", 0.9521, 0.6547, 0.1586], ["O", 0.8401, 0.4458, 0.7401], ["O", 0.5567, 0.0465, 0.6634], ["Al", 0.065, 0.3838, 0.2747], ["Al", 0.1508, 0.3836, 0.0238], ["O", 0.7651, 0.8187, 0.515], ["Al", 0.736, 0.3718, 0.8346], ["O", 0.1924, 0.2308, 0.0032], ["Sc", 0.8069, 0.942, 0.3871], ["O", 0.7203, 0.6693, 0.0717], ["Al", 0.9189, 0.7736, 0.5339], ["O", 0.8889, 0.6491, 0.9054], ["O", 0.9333, 0.6719, 0.4054], ["O", 0.6547, 0.786, 0.8631], ["Al", 0.0192, 0.7593, 0.2959], ["O", 0.4062, 0.2694, 0.659], ["O", 0.8872, 0.2404, 0.5133], ["Al", 0.4561, 0.5788, 0.6437], ["O", 0.4185, 0.9751, 0.2878], ["O", 0.2485, 0.9939, 0.8923], ["O", 0.6326, 0.2951, 0.5138], ["O", 0.4938, 0.7363, 0.2608], ["Al", 0.4453, 0.7497, 0.1083], ["Al", 0.2324, 0.5408, 0.8006], ["O", 0.5379, 0.7157, 0.6684], ["O", 0.6933, 0.07, 0.4555], ["O", 0.426, 0.8697, 0.8495], ["Al", 0.3177, 0.1999, 0.1078], ["Al", 0.4637, 0.3733, 0.2378], ["O", 0.0172, 0.4582, 0.5455], ["O", 0.1945, 0.241, 0.5401], ["Al", 0.7645, 0.4218, 0.2719], ["O", 0.2431, 0.7853, 0.6929], ["Al", 0.7467, 0.2164, 0.4412], ["Sc", 0.4003, 0.5123, 0.0172], ["O", 0.6498, 0.4731, 0.9122], ["O", 0.1311, 0.7005, 0.0027], ["Al", 0.774, 0.7426, 0.9517], ["O", 0.5403, 0.507, 0.1428], ["Al", 0.9149, 0.1905, 0.2267], ["O", 0.3848, 0.6006, 0.7844], ["Al", 0.1768, 0.5069, 0.5283], ["O", 0.3974, 0.5016, 0.3086], ["Al", 0.6181, 0.7542, 0.5366], ["Al", 0.829, 0.9625, 0.1529], ["O", 0.8168, 0.0979, 0.7381], ["O", 0.5329, 0.9003, 0.0594], ["O", 0.5577, 0.4659, 0.6283], ["O", 0.772, 0.4255, 0.1156], ["O", 0.9414, 0.0422, 0.2768], ["O", 0.0418, 0.2414, 0.332], ["O", 0.6608, 0.0582, 0.8989], ["Al", 0.3727, 0.9484, 0.9884], ["Al", 0.1622, 0.306, 0.6795], ["O", 0.7812, 0.2576, 0.2952], ["O", 0.0943, 0.8721, 0.2001], ["O", 0.3192, 0.8457, 0.0891], ["Al", 0.3309, 0.1027, 0.3384], ["Al", 0.667, 0.5215, 0.0541], ["O", 0.0256, 0.0746, 0.5742], ["O", 0.0173, 0.0957, 0.8491], ["O", 0.3848, 0.3454, 0.1006], ["Al", 0.1714, 0.1292, 0.8825], ["Sc", 0.1364, 0.94, 0.5321], ["O", 0.9913, 0.8729, 0.4211], ["Al", 0.9227, 0.5786, 0.7678], ["Al", 0.2772, 0.7232, 0.5487], ["Al", 0.549, 0.5839, 0.3], ["O", 0.1645, 0.6847, 0.2706], ["O", 0.9138, 0.6684, 0.6514], ["O", 0.1311, 0.6594, 0.5456], ["O", 0.5388, 0.8731, 0.4724], ["Sc", 0.5352, 0.0501, 0.1815], ["O", 0.4861, 0.6706, 0.9775], ["O", 0.3413, 0.5855, 0.5407], ["Al", 0.0045, 0.6171, 0.0167], ["Al", 0.9666, 0.132, 0.7049], ["O", 0.2264, 0.1104, 0.2039], ["Al", 0.6338, 0.4594, 0.4877], ["Al", 0.5494, 0.3118, 0.6438], ["O", 0.174, 0.054, 0.398], ["O", 0.4317, 0.211, 0.2598], ["O", 0.2202, 0.1971, 0.76], ["Al", 0.1947, 0.7556, 0.1308], ["O", 0.0035, 0.2865, 0.7], ["O", 0.7197, 0.5851, 0.2797], ["O", 0.6034, 0.4142, 0.3308], ["O", 0.0083, 0.4597, 0.9859], ["O", 0.8268, 0.2834, 0.9243], ["O", 0.2969, 0.8269, 0.4469], ["O", 0.4149, 0.0905, 0.0467], ["O", 0.0213, 0.8546, 0.6389], ["Al", 0.0606, 0.1818, 0.4694], ["Al", 0.1069, 0.0161, 0.2586], ["Al", 0.4981, 0.7269, 0.8316], ["O", 0.8403, 0.8304, 0.2432], ["Al", 0.5469, 0.0294, 0.5154], ["O", 0.6458, 0.268, 0.7561], ["O", 0.1691, 0.4395, 0.1673], ["O", 0.4089, 0.1034, 0.4782], ["O", 0.5838, 0.6158, 0.4597], ["O", 0.9229, 0.4519, 0.3077], ["O", 0.2777, 0.0049, 0.6439], ["O", 0.6964, 0.9999, 0.2324], ["Al", 0.6601, 0.1106, 0.7552], ["Al", 0.3197, 0.1525, 0.6097], ["O", 0.2151, 0.4499, 0.6726], ["O", 0.795, 0.8926, 0.0081], ["Al", 0.4288, 0.844, 0.3616], ["Al", 0.6395, 0.9188, 0.9478], ["Al", 0.9248, 0.5277, 0.4425], ["Al", 0.082, 0.7226, 0.6826], ["Al", 0.2502, 0.5499, 0.2603], ["Al", 0.3018, 0.9175, 0.762], ["O", 0.0868, 0.6075, 0.7835], ["O", 0.3245, 0.627, 0.1304]]}, "run_times": ["r²SCAN and HSE06 on the channel's crystal in our DFT code (8 atoms): 8 s on 16 vCPUs (Intel Xeon).", "melt and quench of the insulator on the channel with PET-MAD, 10 runs (295 atoms): 708 to 4,097 s each on 16 vCPUs (AMD EPYC, Intel Xeon).", "r²SCAN relaxation of the stack in our DFT code, 10 runs (391 atoms): 145 to 469 s each on 16 vCPUs (AMD EPYC, Intel Xeon).", "melt, quench and vibrations of the glass with PET-MAD, on its energy's gradient, 6 runs (125 atoms): 2,994 to 4,761 s each on 4 vCPUs (AMD EPYC, Intel Xeon).", "r²SCAN relaxation of the glass in our DFT code, 6 runs (125 atoms): 98 to 219 s each on 16 vCPUs (AMD EPYC).", "levels of the glass in our DFT code, once with HSE06 and twice with dielectric-dependent PBE0, 6 runs (125 atoms): 138 to 210 s each on 16 vCPUs (AMD EPYC)."]}